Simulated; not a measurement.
{"material": "amorphous Al₅₆Hf₃₄Ti₁₀ oxide", "nominal_atomic_percent": {"Al": 20.59, "Hf": 12.5, "O": 63.24, "Ti": 3.68}, "how_its_cells_were_made": "The learned potential PET-MAD-S 1.6 cooled 6 melts of about 99 atoms (starting temperature 3900 to 4400 K) at 86 to 97 K/ps, with its pressure corrected to DFT's, to 45% of their starting temperature, and then to 300 K in a few ps. VASP, in r²SCAN+rVV10 without spin, then relaxed each glass's atoms and volume at 0 K. Springs kept the hot anions from pairing. So fast a quench leaves more disorder than a real glass has, and the composition may really crystallise or unmix.", "cell": "Number 5 of 6. One cell's values scatter about the glass's.", "atoms_in_the_cell": {"Al": 22, "Hf": 13, "O": 65, "Ti": 3}, "structure": {"method": "A learned potential's quench, last relaxed in r²SCAN+rVV10 by our DFT code.", "cubic_cell_side_angstrom": 10.447, "positions_angstrom": {"Al": [[5.44, 5.35, 1.52], [6.76, 7.91, 2.78], [7.85, 5.97, 0.16], [8.19, 8.66, 5.7], [9.91, 1.2, 2.31], [9.88, 0.54, 9.54], [4.65, 2.36, 2.61], [5.77, 1.32, 7.79], [6.88, 0.0, 1.8], [10.13, 3.94, 2.04], [3.71, 7.86, 2.66], [9.2, 8.84, 0.81], [1.85, 2.03, 0.3], [8.56, 0.7, 6.48], [6.97, 4.44, 6.52], [8.32, 6.77, 7.67], [5.21, 3.59, 9.15], [7.21, 9.62, 8.82], [6.33, 3.62, 4.2], [5.58, 6.37, 8.23], [0.2, 6.58, 10.21], [1.98, 4.29, 8.57]], "Hf": [[1.36, 1.66, 7.33], [2.95, 7.64, 9.72], [1.91, 2.53, 3.74], [1.0, 9.54, 4.75], [2.37, 4.91, 1.25], [5.36, 0.26, 4.68], [8.88, 3.17, 8.35], [0.78, 6.49, 3.68], [1.71, 9.55, 1.68], [4.57, 0.14, 10.35], [0.73, 6.74, 6.94], [3.7, 9.39, 7.33], [7.5, 2.86, 0.82]], "O": [[9.62, 9.89, 5.53], [7.22, 7.73, 4.5], [0.39, 3.49, 8.26], [8.16, 1.24, 2.02], [5.63, 1.48, 1.35], [7.98, 9.0, 2.05], [1.85, 5.88, 9.64], [6.1, 1.94, 3.85], [5.39, 10.02, 8.44], [9.31, 7.32, 6.2], [4.53, 4.95, 8.31], [0.79, 2.42, 5.56], [7.59, 8.5, 7.46], [2.47, 6.56, 2.66], [7.23, 10.36, 5.44], [5.88, 4.11, 0.24], [0.02, 5.23, 5.17], [4.74, 8.79, 5.61], [2.05, 10.38, 6.33], [7.44, 0.76, 7.92], [8.37, 4.36, 9.97], [6.46, 9.87, 0.12], [7.78, 4.34, 4.82], [4.65, 0.86, 6.48], [0.88, 0.55, 3.27], [2.88, 2.99, 7.53], [0.47, 2.44, 1.37], [2.79, 0.72, 1.02], [8.76, 1.89, 10.0], [5.74, 9.58, 2.92], [3.64, 8.66, 1.04], [1.13, 1.15, 9.41], [3.07, 9.72, 9.24], [4.02, 6.17, 5.65], [0.32, 5.27, 0.99], [8.37, 4.1, 2.01], [6.54, 3.18, 7.95], [9.14, 7.11, 0.54], [9.95, 6.67, 8.58], [2.73, 9.14, 3.41], [5.46, 3.9, 5.72], [0.25, 8.33, 3.0], [5.13, 7.06, 3.28], [4.49, 7.67, 8.4], [2.05, 5.27, 7.08], [4.01, 6.01, 0.71], [7.08, 6.55, 9.13], [6.44, 6.22, 6.67], [1.14, 4.44, 3.01], [8.87, 9.52, 9.62], [2.5, 3.53, 10.11], [8.61, 2.5, 6.29], [8.48, 4.91, 7.33], [4.81, 1.88, 9.25], [9.84, 2.71, 3.51], [6.78, 6.48, 1.52], [3.63, 1.37, 3.76], [2.04, 8.01, 7.8], [10.28, 10.33, 1.04], [9.89, 0.95, 7.74], [3.12, 3.18, 2.05], [2.96, 3.8, 4.8], [5.44, 4.1, 2.78], [1.43, 7.59, 5.19], [1.12, 8.1, 0.29]], "Ti": [[3.63, 4.41, 6.27], [9.59, 3.61, 5.11], [5.41, 7.14, 5.22]]}}, "density": {"method": "The volume that VASP's r²SCAN+rVV10 gave after the learned potential's quench.", "known_error": "It was 4% from the measured density (root mean square) in 45 oxide glasses and dense films.", "g_per_cm3": 5.97}, "thermal_conductivity": {"method": "Calculated by the harmonic theory of Allen and Feldman, in r²SCAN+rVV10 without spin, by our plane-wave PAW DFT code. That relaxed the cell's atoms again at its volume, to 0.003 eV/Å, and found its force constants by perturbation theory, at 500 eV and Γ. They were interpolated to 4×4×4 wavevectors, with the long-ranged forces of the Born charges. A mode's diffusivity sums its couplings to the others by the heat flux, and we gave that sum's delta function a Gaussian's standard deviation of 1.3 meV, which is four spacings of the lower half of the modes. The modes have Bose–Einstein statistics, and the structure is frozen at every temperature. Anharmonicity, the long free paths of sound waves, any electrons' heat and a film's interfaces are left out.", "known_error": "It usually reads low, and it failed its check on films. For about 55 bulk oxide glasses at room temperature, it gave a median 0.8 of the measured value, and 0.65 to 1.1 for eight in ten. About a quarter of those were measured as diffusivities, which we multiplied by our own heat capacities. For 19 oxide and nitride films the median was 0.8 too, but that range was 0.5 to 1.6, and it predicted the changes between one laboratory's films no better than assuming none. In–Zn and In–Ga–Zn oxides read 0.45 to 0.75, and no oxide of Hf or Zr could be checked. Other temperatures are nearly unchecked, and the cold values can be much lower still, as Si₃N₄'s was at 100 K.", "at_300_k_w_per_m_k": 1.02, "along_x_y_and_z_at_300_k_w_per_m_k": [0.998, 1.0, 1.05], "by_temperature_w_per_m_k": {"100 K": 0.38, "150 K": 0.6, "200 K": 0.78, "250 K": 0.917, "300 K": 1.02, "400 K": 1.15, "500 K": 1.22, "600 K": 1.27}}, "dielectric_response": {"method": "Perturbation theory in r²SCAN+rVV10 by our DFT code, on a shifted 2×2×2 mesh, with the ions' part from the harmonic modes at Γ. One soft mode can dominate that part in a cell.", "known_error": "These weren't themselves checked against measurements. In 356 oxide cells both constants were a median 2% above those of a method in VASP, whose static constant erred by about 25% against measured oxides. That one was 1.6 to 1.8 times too high for five of nine films with much La or Zr, and only 0.4 to 0.6 of the four highest measured constants, those of Nb₂O₅, SrTa₂O₆, LaLuO₃ and a bismuth borate.", "electronic_dielectric_constant": 3.71, "static_dielectric_constant": 14.3, "mean_born_charges_e": {"Al": 2.98, "Hf": 4.76, "O": -2.18, "Ti": 4.73}}, "run_times": ["r²SCAN+rVV10 relaxation, perturbation theory with a field and Allen–Feldman sums in our DFT code (103 atoms): 564 s on 16 vCPUs (AMD EPYC)."]}